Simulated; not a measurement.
{"formula": "Tl3Pu3HfTe8", "space_group": "R-3m", "property": "orbital make-up of the electronic states", "method": {"name": "r²SCAN+rVV10, with Löwdin's projections of the states", "program": "our DFT code", "known_error": "In our tests on 61 crystals, our DFT code and VASP agreed within 0.05 eV on a centre and 1 point on a share nine times in ten, but another choice of orbitals often changes a share by 10 to 60% of itself, and typically moves a centre by 0.1 eV, or by 0.3 for an early metal's d and 0.7 for a metal's p."}, "notes": ["Our DFT code projects the states on free atoms' orbitals, made orthogonal by Löwdin's method, and our own script averages over energy, so counts and shares are approximate.", "A shell's centre is the mean energy of the middle 80% of its filled states, over all its element's atoms, and its marks are the means around their 10% and 90% points. Its count includes its share of the bonds, so a formally empty shell has one too.", "Energies are from the valence-band top, and states are counted down to −12 eV, or −17 for Tl 6s, Tl 6p, Pu 6d, Hf 5d, Te 5s and Te 5p. A shell may have gaps between its marks, so its centre is a mean and needn't be a level. Weight in a distant band can pull a mark far out, and the centre too.", "In reality the 5f states of Pu are much changed by spin–orbit coupling and by correlation, which are left out, so their figures are only a rough guide.", "The shares of the highest filled and the lowest empty state are means over any states that are degenerate with them. Those within 0.3 eV can differ, since a flatter band nearby can outweigh that state.", "The rest of the states lies in shells that aren't named, such as most elements' outer s, or in no orbital, as between the atoms. Most metals' empty p shells aren't projected on, so their neighbours' counts and shares take in part of that weight.", "The d shell of Pu is wide enough to take in part of the neighbours' states, so its weight in the filled states can be too high.", "These states are calculated without spin–orbit coupling, which would split Hf 5d, Te 5p and Tl 6p.", "The remaining notes are on the crystal's structure and ground state.", "A partly filled 5f shell has several states in r²SCAN, and a calculation can end in one that is up to 0.1 eV per atom above the lowest, with another gap and another ranking of the magnetic orders.", "With moments on an open 5f shell, the gap in r²SCAN+rVV10 was typically one to two thirds of HSE06's in our tests, both without spin–orbit coupling, which may narrow them.", "r²SCAN+rVV10 can choose the wrong magnetic order, or give one to a crystal that really has none."], "caution": "The crystal's structure or ground state is in some doubt; see the notes after the results.", "structure": {"cell": {"a": 8.855, "c": 24.195}, "sites": [["Tl", "9d", 0.5, 0, 0.5], ["Pu", "9e", 0.5, 0, 0], ["Hf", "3a", 0, 0, 0], ["Te", "6c", 0, 0, 0.2597], ["Te", "18h", 0.1556, 0.8444, 0.0698]], "relaxed_in": "r²SCAN+rVV10", "starting_structure": "a calculated one from the Alexandria database"}, "values": {"filled_shells": {"Tl 6s": {"electrons_per_atom": 1.9, "centre_eV": -4.76, "lower_mark_eV": -5.9, "upper_mark_eV": -1.1}, "Tl 6p": {"electrons_per_atom": 1.0, "centre_eV": null, "lower_mark_eV": null, "upper_mark_eV": -1.4}, "Pu 6d": {"electrons_per_atom": 2.1, "centre_eV": null, "lower_mark_eV": null, "upper_mark_eV": -1.1}, "Pu 5f": {"electrons_per_atom": 5.4, "centre_eV": -0.69, "lower_mark_eV": -1.6, "upper_mark_eV": -0.2}, "Hf 5d": {"electrons_per_atom": 2.7, "centre_eV": null, "lower_mark_eV": null, "upper_mark_eV": -1.2}, "Te 5s": {"electrons_per_atom": 1.6, "centre_eV": -10.6, "lower_mark_eV": -11.3, "upper_mark_eV": -9.0}, "Te 5p": {"electrons_per_atom": 4.4, "centre_eV": -2.12, "lower_mark_eV": -3.8, "upper_mark_eV": -0.9}}, "shares_within_0.3_eV_of_the_valence_band_top_percent": {"Pu 5f": 85, "Te 5p": 11, "Tl 6s": 1, "Pu 6d": 1, "Hf 5d": 1, "the rest": 1}, "shares_within_0.3_eV_of_the_conduction_band_bottom_percent": {"Pu 5f": 85, "Te 5p": 6, "Pu 6d": 4, "Tl 6p": 2, "Hf 5d": 1, "the rest": 1}, "shares_of_the_highest_filled_state_percent": {"Pu 5f": 62, "Te 5p": 36, "the rest": 1}, "shares_of_the_lowest_empty_state_percent": {"Pu 5f": 90, "Pu 6d": 4, "Hf 5d": 3, "Te 5p": 1, "Tl 6p": 1, "the rest": 1}}, "ground_state": {"method": "r²SCAN+rVV10", "program": "our DFT code", "energy_above_hull_meV_per_atom": 22, "magnetic_order": "antiferromagnetic"}, "notes_on_the_results": {"notes": ["Part of Tl 6p lies far down, among the s bands, which pull its lower mark down to −10.7 eV, and can pull its centre too, which comes out at −3.86 eV, so neither is given as a value.", "Part of Pu 6d lies far down, among the s bands, which pull its lower mark down to −10.6 eV, and can pull its centre too, which comes out at −3.55 eV, so neither is given as a value.", "Part of Hf 5d lies far down, among the s bands, which pull its lower mark down to −7.8 eV, and can pull its centre too, which comes out at −2.62 eV, so neither is given as a value.", "The remaining notes are on the crystal's structure and ground state.", "The ground state's moments on plutonium are the spins alone, without the orbital moments that spin–orbit coupling brings. The real moments on plutonium, and their order, may be quite different, or they may vanish.", "The ground state's band edges weren't searched for again with spin–orbit coupling, so its gap with that may be too wide."]}, "run_times": {"this_property": ["Our DFT code, r²SCAN+rVV10 single point with density of states (30 atoms, 4×4×4 k-mesh, 8×8×8 k-mesh for the density of states, spin-polarised): 17 min on 16 vCPUs (Intel Xeon)."]}}